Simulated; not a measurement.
{"formula": "RbLiNpBr5", "space_group": "C2/c", "property": "magnetic ground state among collinear orders", "method": {"name": "r²SCAN+U (U = 1 eV on Np)", "program": "dft", "known_error": "Our tests don't give its error for the magnetic order of a compound of Np or Pu, and it can choose the wrong order, or give one to a crystal that really has none."}, "notes": ["The moments are spins alone, and a site's is that within a sphere whose radius is about 0.4 of its atom's shortest bond.", "The values with spin–orbit coupling rest on a further run, with no atom moved and the spins started along c. All the others leave it out. A small change in an actinide's spin doesn't show that the coupling matters little.", "The moments on neptunium are the spins alone, without the orbital moment, which opposes the spin and is usually as large or larger. The real moments on neptunium, and their order, may be quite different, or they may vanish.", "With spin–orbit coupling a gap in r²SCAN+U is usually too narrow, so it needn't be nearer the real one than the gap without."], "caution": "Some of these results are doubtful; see the notes after them.", "structure": {"cell": {"a": 9.379, "b": 12.943, "c": 10.592, "beta": 111.87}, "sites": [["Rb", "4e", 0, 0.3582, 0.25], ["Li", "4e", 0, 0.6909, 0.25], ["Np", "4a", 0, 0, 0], ["Br", "4e", 0, 0.0935, 0.25], ["Br", "8f", 0.1163, 0.2006, 0.6151], ["Br", "8f", 0.1875, 0.4269, 0.9341]], "relaxed_in": "r²SCAN+U (U = 1 eV on Np)", "starting_structure": "a calculated one from the Alexandria database"}, "values": {"magnetic_order": "antiferromagnetic", "kind_of_order_is_decided_in_this_method": true, "net_moment_μB_per_formula_unit": 0.0, "site_moments_μB": {"Np": [3.78, -3.78]}, "with_spin_orbit": {"sizes_of_spin_moments_μB": {"Np": 3.65}}, "without_it_on_the_same_k_points": {"sizes_of_spin_moments_μB": {"Np": 3.78}}, "list_of_orders": [{"order": "the ground state's order (spins opposed in all of the Np–Np pairs at 5.30 Å and none at 7.99 Å)", "energy_meV_per_magnetic_atom": -0.4}, {"order": "spins opposed in all of the Np–Np pairs at 5.30 Å and all at 7.99 Å", "energy_meV_per_magnetic_atom": -0.4}, {"order": "spins opposed in half of the Np–Np pairs at 5.30 Å and none at 7.99 Å", "energy_meV_per_magnetic_atom": -0.2}, {"order": "spins opposed in half of the Np–Np pairs at 5.30 Å and all at 7.99 Å", "energy_meV_per_magnetic_atom": -0.2}, {"order": "parallel spins", "energy_meV_per_magnetic_atom": 0}]}, "ground_state": {"method": "r²SCAN+U", "program": "dft", "energy_above_hull_meV_per_atom": 42}, "notes_on_the_results": {"notes": ["By their coarse meshes of k-points, the list's energies can be several meV off.", "The lowest orders that were compared lie within 1 meV per magnetic atom of each other, so in this method the crystal would order only below about 10 K, if at all, unless other pairs of spins couple more strongly.", "Spins are opposed in all of the Np–Np pairs at 5.30 Å. The spins form alternating (001) layers, 4.9 Å apart.", "This is the lowest state found from seven collinear starts. The list's distances and energies, per Np, are from rougher runs with fewer k-points, on the structure relaxed from parallel spins. With the full k-points, and relaxed only where that promised a gain, this state lies 0.5 meV per Np below parallel spins. Relaxing this order promised next to no gain, so its structure is the one to which the parallel start relaxed. The list leaves out further states, from +0.1 up.", "The electrons with a U may settle in several states, and this is the lowest that a search found in this cell."]}}